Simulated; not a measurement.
{"formula": "ZrTi4Ni2", "space_group": "Cmmm", "property": "Bader charges", "method": {"name": "r²SCAN, with Bader's analysis of an all-electron density by linearised augmented plane waves (LAPW), on the structure that was relaxed by PAW", "program": "The DFT code, after a first analysis in the DFT code", "known_error": "LAPW is used since a first analysis by PAW showed a very flat density between the atoms. There a small change of the density can create, remove or multiply the electrons outside the atoms, and the DFT code warns that even a small error or strain can change an atom's charge by over 1 e. We give no figure for LAPW's own error, and these values are for one functional, one volume and one k-mesh, and for its default basis. A larger basis can still change or remove a faint maximum."}, "notes": ["Sites are numbered by element in the order of the structure's list, and are given only where an element's atoms differ by 0.05 e or more.", "A Bader charge is not an oxidation state: in a salt it's usually smaller, and in an alloy it also counts how the atoms share the space.", "Our own script averages the atoms' charges, and gives any maximum of the density on a bond between two like atoms of a non-metal or metalloid to those atoms.", "Electrons between the atoms, as in an electride, count as an atom's unless the density has a maximum there."], "structure": {"cell": {"a": 4.104, "b": 13.579, "c": 4.099}, "sites": [["Zr", "2a", 0, 0, 0], ["Ti", "4i", 0, 0.3226, 0], ["Ti", "4j", 0, 0.1807, 0.5], ["Ni", "4j", 0, 0.4188, 0.5]], "relaxed_in": "r²SCAN", "starting_structure": "a calculated one from the Alexandria database"}, "values": {"mean_charges_e": {"Zr": 1.25, "Ti": 0.62, "Ni": -1.72}, "charges_of_unlike_sites_e": {"Ti1": 0.56, "Ti2": 0.68}, "mean_basin_volumes_Å3": {"Zr": 17.7, "Ti": 13.6, "Ni": 20.3}, "electrons_outside_the_atoms_per_formula_unit": 0.3}, "ground_state": {"method": "r²SCAN", "program": "dft", "energy_above_hull_meV_per_atom": 83, "magnetic_order": "none"}, "notes_on_the_results": {"notes": ["The density has maxima away from the nuclei, whose 0.30 electrons per formula unit belong to no atom.", "Those maxima are faint: on the way to a nearby nucleus the density falls by at most 0.14%. The charges of a formula unit's atoms add up to the electrons outside the atoms, and so depend on them too.", "No other run in this record confirms LAPW's figures."]}, "run_times": {"this_property": ["r²SCAN single point with Bader charges (7 atoms, 768 k-points): 92 s on 4 vCPUs (Intel Xeon).", "r²SCAN all-electron LAPW single point with Bader charges (7 atoms, 768 k-points): 8.1 min on 4 vCPUs (Intel Xeon).", "Together these used 38 vCPU-minutes."]}}